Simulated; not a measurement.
{"subject": "Diffusion of one Ru adatom on one layer of pseudomorphic Rh on Ir(111)", "series": ["Adatoms on one layer of pseudomorphic Rh on Ir(111), in which the adatom changes", "Ru adatoms on Ir(111), with a pseudomorphic cap beneath them, in which the cap changes"], "substrate": "The cell has Ir₄₈Rh₁₆ and one adatom, in 10.84 × 10.84 Å at 60°, and is 22.1 Å high. It was cut from the fcc crystal (a = 3.834 Å in r²SCAN+rVV10), with close-packed rows along x, and its lowest 32 atoms are held. The added element's arrangement is a chosen model, begun on the sites that continue the metal's own stacking, and wasn't compared with others, such as mixed, clustered or misfitted ones. The clean slab was relaxed in each semilocal method, also from one random shake, which found nothing lower by over 0.02 eV. No other reconstruction was tried, whatever the real face does.", "method": {"r²SCAN+rVV10": "Plane-wave PAW in the DFT code, with a cutoff of 570 eV (the middle of a smooth one), 3 × 3 k-points centred on Γ, Gaussian smearing of 0.15 eV extrapolated to zero, and a dipole correction. Spin is collinear, with a free moment. Each site and saddle is converged to 0.03 eV/Å on DFT's own forces, and each saddle's DFT curvature along its path is negative or nearly zero, unless a doubt says otherwise. Forces had an SCF tolerance of 1e-6 eV an atom, which is looser than the default. Each energy had the default, and the program's search for lower electronic states.", "PBEsol": "Converged in the same way at its own lattice constant (-0.1%), with a cutoff of 420 eV. Its points began at r²SCAN+rVV10's, and it had no search of its own for other sites or paths.", "RPBE": "Converged in the same way at its own lattice constant (+1.4%), with a cutoff of 420 eV. Its points began at r²SCAN+rVV10's, and it had no search of its own for other sites or paths.", "search": "The learned potential PET-MAD-S v1.6.0 and then PET-OMat-S v1.0.0, corrected to this case's 11 r²SCAN+rVV10 points, proposed the structures. From 6 unlike places it found 2 sites and traced 2 paths between sites, and 4 exchanges with one surface atom, of which DFT followed the lowest if it came within about 0.6 eV of the hops. Every energy here is DFT's, but which sites a saddle joins, and the stability of each point in other directions, rest on that corrected potential. An exchange that DFT didn't follow can still end far below the adatom's lowest site.", "left_out": "The energies have no zero-point or thermal part, and no spin–orbit coupling. The cell is neutral, and the surface has no defects but those named."}, "known_errors": ["No measurement on a strained, capped, alloyed or partly covered metal was compared. Against 87 measured barriers on flat faces, mostly of metals, r²SCAN+rVV10's median error is 26% (0.08 eV), more often too high than too low, which misses our mark of 20%. Between cases that share an adatom or a substrate and differ by over 0.1 eV, it has the right order in 169 of 186 pairs, with a mean error of 47% of the mean difference. The measurements have errors too, and those of different laboratories sometimes differ severalfold. On the 67 that all three have, the median errors are 25% in r²SCAN+rVV10, 26% in PBEsol and 19% in RPBE.", "Against 26 measured adsorption energies of metal atoms, nearly all on metals, r²SCAN+rVV10's median error is 26% (0.53 eV; always guessing the measured median gives 15%), and it binds too strongly in 21. That misses our mark of 10%.", "A harder search from other starts, begun on another potential, was made for 24 random cases of this sort. It changed none of 31 barriers by over 0.03 eV, and 2 more had a value in only one of the searches. Rearranged structures are only met by chance, and it met one over 0.1 eV below the usual search's lowest in 1 of those cases. In one its lowest site was 1.6 eV (20%) higher.", "In 15 random cases on flat metals, two more layers with a finer k-mesh and more vacuum changed barriers by a mean of 0.01 eV (2% of their mean size) and at most 0.03 eV, and adsorption energies by a mean of 0.04 eV (1% or less of their mean size) and at most 0.14 eV. In 1 case the larger cell gave no barrier. In one more the two cells' lowest sites were unlike structures, 2.8 eV apart.", "In 11 random cases on flat metals, a wider cell changed barriers by a mean of 0.01 eV (3% of their mean size) and at most 0.07 eV, and adsorption energies by a mean of 0.04 eV (1% of their mean size) and at most 0.11 eV. In one more the two cells' lowest sites were unlike structures, 1.1 eV apart."], "meanings": "An adsorption energy is from the clean slab and the free atom, and is negative where the atom binds. A barrier for hopping is the highest saddle on the lowest route that was found from the adatom's lowest site to a copy of it, less that site's energy. A structure counts as rearranged, and not as a site, if an atom of the slab has left its place, or if the adatom lies over 2 Å below where it would touch the slab from above (by covalent radii).", "doubts": ["Some of these results are doubtful; see the notes after them."], "energies_eV": {"barrier for hopping, in the easiest direction": {"r²SCAN+rVV10": 0.202, "PBEsol": 0.249, "RPBE": 0.199}, "adsorption energy": {"r²SCAN+rVV10": -4.638, "PBEsol": -5.253, "RPBE": -3.917}}, "agreement_between_methods": ["The barrier for hopping spans 0.050 eV among these 3 methods, or 23% of their mean size.", "The adsorption energy spans 1.336 eV among these 3 methods, or 29% of their mean size.", "They agree on the sign of each energy that more than one of them gives."], "rates_per_second": {"about": "At 25, 100, 250 and 400 °C, for crossing one copy of that saddle from the site that its barrier counts from, by transition-state theory with no tunnelling or recrossing. Every method takes r²SCAN+rVV10's prefactors, which treat the adatom alone, on a held slab, as a quantum harmonic oscillator. The prefactors haven't been checked against measurements, and an error of 0.1 eV in a barrier changes a rate 49-fold at 25 °C and 5.6-fold at 400 °C.", "hopping, in the easiest direction": {"prefactor": "2.0e12, 2.0e12, 2.0e12, 2.0e12 (from vibrations of 2.7, 2.7 and 5.4 THz at the site, and 3.5 and 5.5 THz across the saddle)", "r²SCAN+rVV10": "7.7e8, 3.7e9, 2.2e10, 6.1e10", "PBEsol": "1.2e8, 8.6e8, 7.9e9, 2.7e10", "RPBE": "8.6e8, 4.1e9, 2.4e10, 6.4e10", "fastest_over_slowest": "7, 4.7, 3, 2.4"}}, "routes_in_r²SCAN+rVV10": {"barrier for hopping, in the easiest direction": "Routes of this height span the whole plane. On the corrected potential one of them has 2 moves, of 1.6 and 1.6 Å, and advances by (-1.4, -2.4) Å."}, "sites_and_saddles_in_r²SCAN+rVV10": {"lowest site": {"place": "an hcp hollow (above an atom of the second layer)", "nearest_neighbours_A": "3 Rh at 2.45", "height_over_the_clean_slab's_outermost_atom_A": 1.86, "most_displaced_atom_of_the_slab": "Rh, by 0.08 Å", "adatom's_Bader_charge_e": 0.25, "adatom's_Hirshfeld_moment_muB": 2.58, "cell's_moment_muB": 5.01, "change_in_the_work_function_eV": -0.53, "atoms_around_the_adatom_A": "Ru 0.00 0.00 0.00; Rh 1.42 0.82 -1.82; Rh -1.42 0.82 -1.82; Rh 0.00 -1.64 -1.82; Rh 0.00 3.14 -1.85; Rh 2.72 -1.57 -1.85; Rh -2.72 -1.57 -1.85; Ir 0.00 0.00 -4.02"}, "saddle of the hop": {"energy_over_the_lowest_site_eV": 0.202, "place": "a bridge", "nearest_neighbours_A": "2 Rh at 2.39", "height_over_the_clean_slab's_outermost_atom_A": 1.91, "most_displaced_atom_of_the_slab": "Rh, by 0.10 Å", "adatom's_Bader_charge_e": 0.25, "adatom's_Hirshfeld_moment_muB": 2.62, "cell's_moment_muB": 4.85, "change_in_the_work_function_eV": -0.56, "adatom's_rough_share_of_the_motion_along_the_path": 0.97, "atoms_around_the_adatom_A": "Ru 0.00 0.00 0.00; Rh -0.67 1.29 -1.90; Rh 0.78 -1.23 -1.90; Rh -1.93 -1.12 -1.85; Rh 2.07 1.20 -1.85; Rh -3.34 1.22 -1.90; Rh -0.62 -3.51 -1.90; Rh 3.47 -1.14 -1.91; Rh 0.75 3.58 -1.91; Ir 0.75 0.43 -4.07"}, "other site 1": {"energy_over_the_lowest_site_eV": 0.073, "place": "an fcc hollow (above no atom of the second layer)", "nearest_neighbours_A": "3 Rh at 2.47", "height_over_the_clean_slab's_outermost_atom_A": 1.91, "most_displaced_atom_of_the_slab": "Rh, by 0.07 Å", "adatom's_Bader_charge_e": 0.26, "adatom's_Hirshfeld_moment_muB": 2.64, "cell's_moment_muB": 5.28, "change_in_the_work_function_eV": -0.56, "atoms_around_the_adatom_A": "Ru 0.00 0.00 0.00; Rh 1.40 -0.81 -1.86; Rh -1.40 -0.81 -1.87; Rh 0.00 1.61 -1.87; Rh -2.72 1.57 -1.90; Rh 2.72 1.57 -1.90; Rh 0.00 -3.14 -1.90"}}, "clean_surface": {"work_function_eV": {"r²SCAN+rVV10": 5.22, "PBEsol": 5.27, "RPBE": 4.94}, "top_layer's_d_band_centre_from_the_Fermi_level_eV": {"r²SCAN+rVV10": {"Rh": -1.93}}}, "free_atom": {"moment_muB": {"r²SCAN+rVV10": 4.0, "PBEsol": 4.0, "RPBE": 4.0}}, "notes_on_the_results": {"doubts": ["For the other site 1, the program warned in r²SCAN+rVV10 that it couldn't confirm the electronic state as the lowest."]}, "run_times": ["r²SCAN+rVV10 relaxation of a bulk metal in the DFT code (1 atoms): 12 s on 8 vCPUs (AMD EPYC).", "r²SCAN+rVV10 relaxation of a clean slab (64 atoms): 1,417 s on 16 vCPUs (AMD EPYC).", "search for sites and paths on the learned potential PET-MAD-S v1.6.0 (65 atoms): 190 s on 8 vCPUs (AMD EPYC).", "r²SCAN+rVV10 single points that steer the search in the DFT code, 2 runs (65 atoms): 410 to 411 s each on 16 vCPUs (AMD EPYC, Intel Xeon).", "search for sites and paths on the learned potential PET-OMat-S v1.0.0, corrected to the DFT points so far, 3 runs (65 atoms): 69 to 145 s each on 8 vCPUs (AMD EPYC).", "r²SCAN+rVV10 points that settle a minimum, and its search for lower states, in the DFT code, 2 runs (65 atoms): 3,299 to 8,664 s each on 16 vCPUs (AMD EPYC 9755, Intel Xeon).", "r²SCAN+rVV10 points that settle a saddle, and its search for lower states, in the DFT code (65 atoms): 4,389 s on 16 vCPUs (Intel Xeon).", "r²SCAN+rVV10 single point of a clean slab, with the search for lower states, in the DFT code (64 atoms): 2,168 s on 16 vCPUs (AMD EPYC).", "r²SCAN+rVV10 states of a free atom in the DFT code (1 atoms): 60 s on 8 vCPUs (AMD EPYC).", "r²SCAN+rVV10 single points for the adatom's vibrations in the DFT code, 2 runs (65 atoms): 1,082 to 1,491 s each on 16 vCPUs (Intel Xeon, Intel Xeon 6975P-C).", "PBEsol relaxation of a bulk metal in the DFT code (1 atoms): 8 s on 8 vCPUs (AMD EPYC).", "PBEsol relaxation of a clean slab, 2 runs (64 atoms): 15 to 188 s each on 16 vCPUs (AMD EPYC).", "PBEsol single point of a clean slab, with the search for lower states, in the DFT code (64 atoms): 197 s on 16 vCPUs (AMD EPYC).", "PBEsol states of a free atom in the DFT code (1 atoms): 14 s on 8 vCPUs (AMD EPYC).", "PBEsol points that settle a minimum, and its search for lower states, in the DFT code, 2 runs (65 atoms): 278 to 280 s each on 16 vCPUs (Intel Xeon).", "PBEsol points that settle a saddle, and its search for lower states, in the DFT code (65 atoms): 403 s on 16 vCPUs (Intel Xeon).", "RPBE relaxation of a bulk metal in the DFT code (1 atoms): 9 s on 8 vCPUs (AMD EPYC).", "RPBE relaxation of a clean slab, 2 runs (64 atoms): 16 to 224 s each on 16 vCPUs (AMD EPYC).", "RPBE single point of a clean slab, with the search for lower states, in the DFT code (64 atoms): 403 s on 16 vCPUs (Intel Xeon).", "RPBE states of a free atom in the DFT code (1 atoms): 16 s on 8 vCPUs (AMD EPYC).", "RPBE points that settle a minimum, and its search for lower states, in the DFT code, 2 runs (65 atoms): 254 to 369 s each on 16 vCPUs (AMD EPYC, Intel Xeon 6975P-C).", "RPBE points that settle a saddle, and its search for lower states, in the DFT code (65 atoms): 457 s on 16 vCPUs (Intel Xeon 6975P-C)."]}